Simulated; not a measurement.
{"series": "Capture at the levels of Ni_i in monoclinic HfO₂", "what_changes": "the charge", "about": "These values are gathered from the members' own records, and the series may have further members that aren't given here. A pair of members is compared in the methods that have both. The methods disagree on it if two put it in opposite orders, each by more than any stated margin, and it's otherwise too close to tell if one is within that margin. Signs are counted likewise. A percentage is null where the mean size is within the margin. Agreement between methods doesn't show that they're right.", "quantities": [{"quantity": "the level above the valence band, in eV", "methods_and_checks": ["DFT, in supercells of 120 to 224 sites, with the screened hybrid HSE06, r²SCAN with 1/ε∞ of exact exchange (DD-r²SCAN), the middle-range hybrid HISS and plain r²SCAN. Each has its own band edges and its own curves, along the line between the two charges' minima. A small v is a vacancy. HSE06's levels passed their lab check, missing 55 measured ones, mostly in Si, Ge and GaN, by 0.13 eV on average (10% of the gap), while HISS's and r²SCAN's failed it. HSE06's differences within a host missed by 0.14 eV, nearly their own mean size, its only three in oxides were about 0.4 eV too shallow, and no gate oxide or silicon nitride was checked."], "members": [{"member": "(+3/+2)", "note": "Its own record has further notes.", "HSE06": 0.5, "DD-r²SCAN": 1.07, "HISS": 0.8, "r²SCAN": 0.04}, {"member": "(+2/+1)", "note": "Its own record has further notes.", "HSE06": 2.7, "DD-r²SCAN": 3.09, "HISS": 3.22, "r²SCAN": 2.07}, {"member": "(+1/0)", "note": "Its own record has further notes.", "HSE06": 4.56, "DD-r²SCAN": 5.29, "HISS": 5.46, "r²SCAN": 3.33}, {"member": "(0/-1)", "note": "-1 is never the stable charge. Its own record has further notes. It's outside the gap in r²SCAN.", "HSE06": 5.42, "DD-r²SCAN": 5.84, "HISS": 6.13, "r²SCAN": 4.62}, {"member": "(-1/-2)", "note": "-1 is never the stable charge. Its own record has further notes.", "HSE06": 5.11, "DD-r²SCAN": 5.69, "HISS": 5.92, "r²SCAN": 4.12}], "agreement": {"margin": 0.03, "all methods": {"on_each_member's_sign": {"agree": 5, "disagree": 0}, "on_each_pair's_order": {"agree": 10, "disagree": 0}}, "DD-r²SCAN against HSE06": {"on_each_member's_sign": {"agree": 5, "disagree": 0}, "on_each_pair's_order": {"agree": 10, "disagree": 0}, "mean_difference": 0.538, "mean_absolute_difference_as_percent_of_the_mean_size": 14.7, "mean_absolute_difference_in_changes_between_members_as_percent_of_their_mean_size": 6.9}, "HISS against HSE06": {"on_each_member's_sign": {"agree": 5, "disagree": 0}, "on_each_pair's_order": {"agree": 10, "disagree": 0}, "mean_difference": 0.648, "mean_absolute_difference_as_percent_of_the_mean_size": 17.7, "mean_absolute_difference_in_changes_between_members_as_percent_of_their_mean_size": 12.2}, "r²SCAN against HSE06": {"on_each_member's_sign": {"agree": 5, "disagree": 0}, "on_each_pair's_order": {"agree": 10, "disagree": 0}, "mean_difference": -0.822, "mean_absolute_difference_as_percent_of_the_mean_size": 22.5, "mean_absolute_difference_in_changes_between_members_as_percent_of_their_mean_size": 15.5}}}, {"quantity": "the mean of the two charges' relaxation energies, in eV", "methods_and_checks": ["DFT, in supercells of 120 to 224 sites, with the screened hybrid HSE06, r²SCAN with 1/ε∞ of exact exchange (DD-r²SCAN), the middle-range hybrid HISS and plain r²SCAN. Each has its own band edges and its own curves, along the line between the two charges' minima. A small v is a vacancy. These missed their lab check: 20 in HSE06, mostly in GaN, were too large by 0.17 eV on average (53% of their mean), as an offset and not a factor, though changes within a host were good to 28%."], "members": [{"member": "(+3/+2)", "note": "Its own record has further notes. r²SCAN's rests on an extended curve.", "HSE06": 0.9, "DD-r²SCAN": 0.9, "HISS": 0.93, "r²SCAN": 0.84}, {"member": "(+2/+1)", "note": "Its own record has further notes.", "HSE06": 1.35, "DD-r²SCAN": 1.39, "HISS": 1.47, "r²SCAN": 1.18}, {"member": "(+1/0)", "note": "Its own record has further notes.", "HSE06": 1.87, "DD-r²SCAN": 1.94, "HISS": 1.97, "r²SCAN": 1.72}, {"member": "(0/-1)", "note": "-1 is never the stable charge. Its own record has further notes. HSE06's, DD-r²SCAN's, HISS's and r²SCAN's rest on an extended curve.", "DD-r²SCAN": 1.11, "HISS": 1.15, "r²SCAN": 0.88}, {"member": "(-1/-2)", "note": "-1 is never the stable charge. Its own record has further notes. r²SCAN's rests on an extended curve.", "HSE06": 1.54, "DD-r²SCAN": 1.67, "HISS": 1.68, "r²SCAN": 1.34}]}, {"quantity": "the classical barrier to capturing an electron, in eV, where the level is in the gap and the curves give one under 2.5", "methods_and_checks": ["DFT, in supercells of 120 to 224 sites, with the screened hybrid HSE06, r²SCAN with 1/ε∞ of exact exchange (DD-r²SCAN), the middle-range hybrid HISS and plain r²SCAN. Each has its own band edges and its own curves, along the line between the two charges' minima. A small v is a vacancy. These missed their lab check: half of 16 in HSE06 were 0.12 to 2.3 eV where the measured activation energy is under 0.09, so a high one doesn't show that the real capture is slow."], "members": [{"member": "(+3/+2)", "note": "Its own record has further notes. HSE06's is over 2.5."}, {"member": "(+2/+1)", "note": "Its own record has further notes. r²SCAN's rests on an extended curve."}, {"member": "(+1/0)", "note": "Its own record has further notes."}, {"member": "(0/-1)", "note": "-1 is never the stable charge. Its own record has further notes. DD-r²SCAN's rests on an extended curve.", "DD-r²SCAN": 0.02}, {"member": "(-1/-2)", "note": "-1 is never the stable charge. Its own record has further notes."}]}, {"quantity": "the classical barrier to capturing a hole, in eV, where the level is in the gap and the curves give one under 2.5", "methods_and_checks": ["DFT, in supercells of 120 to 224 sites, with the screened hybrid HSE06, r²SCAN with 1/ε∞ of exact exchange (DD-r²SCAN), the middle-range hybrid HISS and plain r²SCAN. Each has its own band edges and its own curves, along the line between the two charges' minima. A small v is a vacancy. These missed their lab check: half of 16 in HSE06 were 0.12 to 2.3 eV where the measured activation energy is under 0.09, so a high one doesn't show that the real capture is slow."], "members": [{"member": "(+3/+2)", "note": "Its own record has further notes. r²SCAN's rests on an extended curve.", "HSE06": 0.04, "DD-r²SCAN": 0.02, "HISS": 0.0}, {"member": "(+2/+1)", "note": "Its own record has further notes."}, {"member": "(+1/0)", "note": "Its own record has further notes. HSE06's is not found, as the level stops moving."}, {"member": "(0/-1)", "note": "-1 is never the stable charge. Its own record has further notes. HSE06's is over 2.5."}, {"member": "(-1/-2)", "note": "-1 is never the stable charge. Its own record has further notes. HSE06's is over 2.5."}]}]}